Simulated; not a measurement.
{"formula": "CmTe2O5Br", "space_group": "I4/mmm", "property": "relaxed structure and formation energy", "method": {"name": "r²SCAN+rVV10", "program": "dft", "known_error": "On compounds of Pa to Cm in our tests, with or without rVV10, it missed over 50 measured formation enthalpies by 0.07 to 0.08 eV per atom and 147 volumes by 2.2% on average."}, "notes": ["DFT took every step of the relaxation. No distortion of lower symmetry was looked for, except any that an order of spins or orbitals brings, so the crystal may be unstable against one.", "The values with spin–orbit coupling rest on a further run, with no atom moved and the spins started along c. All the others leave it out. With Pa to Cm we haven't tested the coupling's effect on the formation energy against measurement, and it can differ much between functionals and between programs.", "The hull is built from a list of measured and predicted phases of these elements, in the same method. Most of those were relaxed by a learned potential and then loosely by DFT, which in a few left the potential's cell as it was.", "In our tests the cohesive energies of Th to Cm missed by up to 1 eV per atom.", "The density takes Cm's mass number as 247.", "A label such as Te1 counts that element's sites, in the structure's order.", "Our list of phases has no other structure of this formula, so none was compared.", "Nearly all the compounds of Cm from which the hull is built are copies of like elements' compounds, so a missing competing phase is likelier than usual.", "Curium has no stable isotope, so this crystal is radioactive.", "The gap in r²SCAN+rVV10 is typically 20 to 30% too narrow, by our tests.", "With spin–orbit coupling a gap in r²SCAN+rVV10 is usually too narrow, so it needn't be nearer the real one than the gap without.", "r²SCAN+rVV10 can choose the wrong magnetic order, or give one to a crystal that really has none."], "values": {"formation_energy_eV_per_atom": -1.831, "energy_above_hull_meV_per_atom": 0, "cohesive_energy_eV_per_atom": 4.59, "band_gap_eV": 2.96, "gap_is_direct": false, "least_direct_gap_eV": 2.99, "density_g_per_cm3": 8.17, "volume_Å3_per_atom": 14.96, "magnetic_order": "antiferromagnetic", "kind_of_order_is_decided_in_this_method": true, "net_moment_μB_per_formula_unit": 0.0, "formation_energy_with_spin_orbit_eV_per_atom": -1.803, "band_gap_with_spin_orbit_eV": 2.77, "dimensions_of_bonding": 3, "is_polar": false, "nearest_neighbours_Å": {"Te–O": 1.92, "Cm–O": 2.57, "Te–Br": 3.33}, "neighbours": {"Cm": "12 O (8 at 2.57 and 4 at 2.71 Å) [CmO₁₂ cuboctahedron]", "Te1": "4 O at 2.02 Å and 4 Br at 3.33 Å", "Te2": "5 O (1 at 1.92 and 4 at 2.11 Å)", "Br": "4 Te at 3.33 Å", "O1": "1 Te at 1.92 Å and 4 Cm at 2.71 Å", "O2": "2 Te at 2.02 and 2.11 Å (136° apart) and 2 Cm at 2.57 Å"}, "shortest_distances_of_other_pairs_Å": {"Cm–Cm": 3.8}, "lowest_mixture_of_other_formulas": [{"formula": "Cm2Te4O11", "space_group": "C2/c", "share_of_atoms": 0.84, "formation_energy_eV_per_atom": -1.964, "structure_is_by_analogy": true}, {"formula": "TeBr4", "space_group": "C2/c", "share_of_atoms": 0.123, "formation_energy_eV_per_atom": -0.4, "structure_is_from": "the Materials Project"}, {"formula": "CmOBr", "space_group": "P4/nmm", "share_of_atoms": 0.037, "formation_energy_eV_per_atom": -3.091, "structure_is_by_analogy": true}], "energy_above_that_mixture_meV_per_atom": -18}, "structure": {"cell": {"a": 5.378, "c": 18.615}, "sites": [["Cm", "4d", 0, 0.5, 0.25], ["Te", "4e", 0, 0, 0.1053], ["Te", "4e", 0, 0, 0.3729], ["Br", "4c", 0, 0.5, 0], ["O", "4e", 0, 0, 0.2695], ["O", "16m", 0.2331, 0.2331, 0.1572]], "relaxed_in": "r²SCAN+rVV10", "before_relaxation": {"source": "a guess, made by putting other elements into another crystal's structure, with its cell estimated from like compounds, by learned potentials and a fit to DFT's volumes", "space_group": "I4/mmm", "cell": {"a": 5.405, "c": 18.901}, "sites": [["Cm", "4d", 0, 0.5, 0.25], ["Te", "4e", 0, 0, 0.1064], ["Te", "4e", 0, 0, 0.3715], ["Br", "4c", 0, 0.5, 0], ["O", "4e", 0, 0, 0.2693], ["O", "16m", 0.2335, 0.2335, 0.158]]}}, "notes_on_the_results": {"notes": ["Through its 12 O, Cm shares faces with 4 Cm and 4 Te, edges with 4 Te, and corners with 4 Cm. Through its 4 Br and 4 O, Te1 shares a face with 1 Te, edges with 4 Cm, and corners with 12 Te. Through its 5 O, Te2 shares faces with 4 Cm, and corners with 4 Te (Te–O–Te 136°).", "The formation energy is relative to antiferromagnetic distorted double hcp Cm, trigonal Te, solid Br₂ and O₂ molecules.", "The relaxed crystal is itself among the listed phases, one built by analogy with a form of NdTe₂BrO₅.", "The band gap is indirect, from a point near k = (0.41, 0.17, 0) to Γ. The least direct gap lies at a point near k = (0.43, 0, 0). Here k is in the reciprocal axes of the conventional cell."]}, "run_times": {"relaxation_and_ground_state": ["r²SCAN+rVV10 single point, 6 runs (spin-polarised): from 59 s (18 atoms, 32 k-points, light settings) to 2.2 min (36 atoms, 16 k-points, light settings) on 4 vCPUs (Intel Xeon), summing to 9.0 min.", "r²SCAN+rVV10 single point, 3 runs (36 atoms, spin-polarised, light settings): from 21 s (16 k-points) to 88 s (32 k-points) on 16 vCPUs (Intel Xeon), summing to 2.2 min.", "r²SCAN+rVV10 relaxation, 3 runs (18 atoms, spin-polarised): from 28 s to 2.2 min (both of those: 147 k-points, 2 steps) on 16 vCPUs, summing to 3.9 min.", "r²SCAN+rVV10 single point with band energies, 3 runs (18 atoms, 147 k-points, spin-polarised): from 52 s (bands at 15 k-points) to 2.0 min (bands at 50 k-points) on 16 vCPUs (Intel Xeon), summing to 4.1 min.", "r²SCAN+rVV10 single point with band energies (18 atoms, 32 k-points, bands at 10 k-points, spin-polarised): 3.1 min on 4 vCPUs (Intel Xeon).", "r²SCAN+rVV10+SOC single point with band energies, 2 runs (18 atoms, 32 k-points): 2.4 min (bands at 10 k-points) and 13 min (with a search for the band edges over many further k-points) on 16 vCPUs (Intel Xeon).", "Together these used 7.6 vCPU-hours."]}}